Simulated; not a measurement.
{"formula": "Ti4CoBi2", "space_group": "I4/mcm", "property": "Raman spectrum", "method": {"name": "harmonic modes at Γ, from force constants by displacements in r²SCAN", "program": "The DFT code, with our own scripts for the modes and their symmetries", "known_error": "In our tests on 8 metals, half of 23 measured Raman lines were met within 2.1%, but three were 13 to 15% off."}, "notes": ["Only a few kinds of bond are examined in naming a mode's motion, so it may also stretch others.", "The lines' areas aren't calculated.", "The magnetic order has less symmetry than the atoms, and the modes are averaged over its domains, so any splitting that it causes is left out.", "Scattering by magnons is left out.", "The k-points can move a metal's low modes far: in our tests a denser mesh raised one by half in one metal, and made a large imaginary one real in another.", "The vibrations are calculated without spin–orbit coupling, which can shift them with such heavy atoms."], "caution": "Some of these results are doubtful; see the notes after them.", "values": {"lines_allowed_by_symmetry": 13, "strongest_line_cm-1": null, "strongest_line_percent_of_area": null, "strongest_line_efficiency_1e-9_per_cm_per_sr": null, "total_efficiency_1e-9_per_cm_per_sr": null, "lines": [{"frequency_cm-1": 72, "symmetry": "B2g", "kinetic_energy_and_motion": "Bi 97%"}, {"frequency_cm-1": 76, "symmetry": "Eg", "kinetic_energy_and_motion": "Bi 93%"}, {"frequency_cm-1": 81, "symmetry": "A1g", "kinetic_energy_and_motion": "Bi 95%"}, {"frequency_cm-1": 86, "symmetry": "B1g", "kinetic_energy_and_motion": "Bi 82%, Ti 18%"}, {"frequency_cm-1": 133, "symmetry": "Eg", "kinetic_energy_and_motion": "Ti 92%; stretches Ti–Bi"}, {"frequency_cm-1": 144, "symmetry": "Eg", "kinetic_energy_and_motion": "Co 98%"}, {"frequency_cm-1": 184, "symmetry": "B2g", "kinetic_energy_and_motion": "Ti 99%"}, {"frequency_cm-1": 193, "symmetry": "B1g", "kinetic_energy_and_motion": "Ti 88%; stretches Ti–Bi"}, {"frequency_cm-1": 221, "symmetry": "A1g", "kinetic_energy_and_motion": "Ti 95%; stretches Ti–Bi"}, {"frequency_cm-1": 227, "symmetry": "B2g", "kinetic_energy_and_motion": "Ti 98%; stretches Ti–Bi"}, {"frequency_cm-1": 235, "symmetry": "Eg", "kinetic_energy_and_motion": "Ti 99%; stretches Ti–Bi"}, {"frequency_cm-1": 244, "symmetry": "B1g", "kinetic_energy_and_motion": "Ti 94%; stretches Ti–Bi"}, {"frequency_cm-1": 262, "symmetry": "A1g", "kinetic_energy_and_motion": "Ti 100%"}], "optical_modes_by_where_symmetry_allows_them": {"Raman": "3A1g + 3B1g + 3B2g + 4Eg", "infrared": "2A2u + 6Eu", "neither Raman nor infrared": "A1u + 4A2g + 2B1u + B2u"}}, "structure": {"cell": {"a": 10.568, "c": 4.858}, "sites": [["Ti", "16k", 0.0809, 0.1926, 0], ["Co", "4a", 0, 0, 0.25], ["Bi", "8h", 0.1411, 0.6411, 0]], "relaxed_in": "r²SCAN", "starting_structure": "a calculated one from the Materials Project"}, "ground_state": {"method": "r²SCAN", "program": "dft", "energy_above_hull_meV_per_atom": 0, "magnetic_order": "antiferromagnetic", "kind_of_order_is_decided_in_this_method": false}, "notes_on_the_results": {"notes": ["In r²SCAN the crystal has no gap, so any laser would be in resonance.", "A separate calculation of its harmonic spectrum, by frozen waves, found no imaginary mode at its own wavevectors.", "The remaining notes are on the crystal's structure and ground state.", "The magnetic order is undecided, since the lowest states are too close to rank with confidence. DFT often gives a metal weak moments that the real one lacks, so this one's may not be real.", "In its magnetic order, a distortion shifts atoms by up to 0.01 Å, which is averaged out in the structure that is given."]}, "run_times": {"this_property": ["r²SCAN finite-difference Γ-point phonons with their ground state (28 atoms, 180 k-points, spin-polarised): 4.4 h on 16 vCPUs (AMD EPYC)."]}}